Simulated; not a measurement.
{"formula": "La3Si2", "space_group": "P4/mbm", "property": "phonon-limited electrical resistivity", "method": {"name": "An attempt at harmonic phonons and their coupling to each spin's electrons by linear response in PBEsol, without spin–orbit coupling", "program": "dft", "known_error": "It leaves out magnons and disorder of the spins, and in our tests it gave 0.24 to 0.79 times the measured resistivities of seven magnets that are ordered at 300 K, and Fe's current a polarisation of 21%, against 77% measured in a film (arXiv:2412.20531)."}, "notes": ["It's in PBEsol since we don't run r²SCAN's linear response on magnets."], "caution": "The crystal's structure or ground state is in some doubt; see the notes after the results.", "structure": {"cell": {"a": 7.954, "c": 4.471}, "sites": [["La", "2a", 0, 0, 0], ["La", "4h", 0.1763, 0.6763, 0.5], ["Si", "4g", 0.3915, 0.8915, 0]], "relaxed_in": "r²SCAN", "starting_structure": "a calculated one from the Materials Project"}, "values": {"resistivity_300K_microohm_cm": null}, "ground_state": {"method": "r²SCAN", "program": "dft", "energy_above_hull_meV_per_atom": 12, "magnetic_order": "ferromagnetic", "kind_of_order_is_decided_in_this_method": false}, "notes_on_the_results": {"notes": ["No value is given. PBEsol loses its moments, so the response would be of another state than the ground state's. Either state may be the real one.", "The remaining notes are on the crystal's structure and ground state.", "The magnetic order is undecided, since the lowest states are too close to rank with confidence. DFT often gives a metal weak moments that the real one lacks, so this one's may not be real."]}, "run_times": {"this_property": ["PBEsol single point, 3 runs (10 atoms): from 10 s (350 k-points) to 25 s (350 k-points, spin-polarised) on 4 vCPUs (Intel Xeon), summing to 59 s.", "PBEsol relaxation (10 atoms, 160 k-points, 5 steps): 15 s on 4 vCPUs (Intel Xeon).", "Together these used 4.9 vCPU-minutes."]}}